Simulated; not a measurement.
{"formula": "UPdAs2", "space_group": "P4/nmm", "property": "electric field gradients and quadrupole couplings", "method": {"name": "r²SCAN", "program": "dft", "known_error": "In our tests on 74 crystals, none a known magnet or with a U, 83 quadrupole couplings lay typically 10% from the measured ones, but small ones can be far off, and in four salts with nearly degenerate d orbitals Fe's Mössbauer splittings were mostly 1.6 to 3 times too large."}, "notes": ["The gradients are for atoms at rest. Vzz is the tensor's principal value of largest size. A coupling is the size of eQVzz/h, for the isotope's tabulated quadrupole moment Q (Stone, IAEA, INDC(NDS)-0833, 2021). A site's number counts its element's sites in the structure's order.", "Spin–orbit coupling is left out, which can move the gradients at and beside U. In our tests it moved some heavy elements' by next to nothing, and Bi's in Bi₂Se₃ by over half.", "The gradients are those of the magnetic state, whose order, uneven filling of the orbitals or slight distortion can give a site a gradient or an asymmetry that the structure's symmetry forbids. Where it makes a site's atoms differ, the largest is given. An NQR line leaves out the hyperfine field of that order, which would split it.", "The remaining notes are on the crystal's structure and ground state.", "A partly filled 5f shell has several states in r²SCAN, and a calculation can end in one that is up to 0.1 eV per atom above the lowest, with another gap and another ranking of the magnetic orders. In our tests, r²SCAN's volumes for metals with moments on uranium ran from 4% too small to 7% too large.", "DFT can miss strong correlation in the 5f bands of uranium, so the real states at the Fermi level may be quite different.", "r²SCAN can give a metal moments that are too large, or that the real one lacks, and can choose the wrong order."], "caution": "Some of these results are doubtful; see the notes after them.", "structure": {"origin_choice": 2, "cell": {"a": 4.002, "c": 9.667}, "sites": [["U", "2c", 0.25, 0.25, 0.2634], ["Pd", "2a", 0.75, 0.25, 0], ["As", "2b", 0.75, 0.25, 0.5], ["As", "2c", 0.25, 0.25, 0.819]], "relaxed_in": "r²SCAN", "starting_structure": "a calculated one from the Materials Project"}, "values": {"sites": {"U": {"Vzz_1e21_V_per_m2": null}, "Pd": {"Vzz_1e21_V_per_m2": null}, "As1": {"Vzz_1e21_V_per_m2": -26.8, "asymmetry": 0.05, "Vzz_axis": "along c", "isotope": "75As", "quadrupole_coupling_size_MHz": 202, "highest_NQR_line_MHz": 101}, "As2": {"Vzz_1e21_V_per_m2": 13.0, "asymmetry": 0.19, "Vzz_axis": "along c", "isotope": "75As", "quadrupole_coupling_size_MHz": 97.6, "highest_NQR_line_MHz": 49.1}}}, "ground_state": {"method": "r²SCAN", "program": "dft", "energy_above_hull_meV_per_atom": 0, "magnetic_order": "ferromagnetic", "kind_of_order_is_decided_in_this_method": false}, "notes_on_the_results": {"notes": ["In 10²¹ V/m², Vzz comes out as −7.78 (asymmetry 0.84) at U. That isn't given as a value, since the f shell may be partly filled, and this calculation can't be relied on for which of its orbitals are filled.", "In 10²¹ V/m², Vzz comes out as +2.72 (asymmetry 0.24) at Pd. That isn't given as a value, since it's what is left of large parts that cancel, on which our codes have disagreed.", "By Löwdin's projections, As1's p orbital along the axis of Vzz holds 1.32 electrons, and the two across it 1.00 each on average; As2's p orbital along the axis of Vzz holds 1.14 electrons, and the two across it 1.23 each on average. These counts move charge from anions to cations, so they compare only between sites with like neighbours, and to about 0.03 electron. In our tests such counts followed large changes of a gradient, but not always those of about 10%.", "Where the asymmetry is near 1, Vzz's sign and axis say little.", "The remaining notes are on the crystal's structure and ground state.", "The ground state's moments on uranium are the spins alone, without the orbital moments that spin–orbit coupling brings. The real moments on uranium, and their order, may be quite different, and in many such metals they vanish.", "The magnetic order is undecided, since an order that lay near or below parallel spins in rougher runs has no final run on this structure.", "A distortion to a lower symmetry strains the crystal by up to 1.1%, which is averaged out in the structure that is given.", "Spin–orbit coupling takes the ground state's density of states at the Fermi level from 0.43 to 0.52 per eV per atom."]}, "run_times": {"this_property": ["r²SCAN single point with electric field gradients, 2 runs (16 atoms, spin-polarised): 4.2 min (300 k-points) and 8.1 min (600 k-points) on 16 vCPUs (AMD EPYC).", "r²SCAN single point (16 atoms, 300 k-points, spin-polarised): 4.5 min on 16 vCPUs (AMD EPYC).", "Together these used 4.5 vCPU-hours."]}}